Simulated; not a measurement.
{"formula": "Na10EuSn12", "space_group": "I-43m", "property": "electric field gradients and quadrupole couplings", "method": {"name": "r²SCAN", "program": "dft", "known_error": "In our tests on 74 crystals, none a known magnet or with a U, 83 quadrupole couplings lay typically 10% from the measured ones, but small ones can be far off, and in four salts with nearly degenerate d orbitals Fe's Mössbauer splittings were mostly 1.6 to 3 times too large."}, "notes": ["The gradients are for atoms at rest. Vzz is the tensor's principal value of largest size. A coupling is the size of eQVzz/h, for the isotope's tabulated quadrupole moment Q (Stone, IAEA, INDC(NDS)-0833, 2021). A site's number counts its element's sites in the structure's order.", "Spin–orbit coupling is left out, which can move the gradients at and beside Eu and Sn. In our tests it moved some heavy elements' by next to nothing, and Bi's in Bi₂Se₃ by over half.", "The gradients are those of the magnetic state, whose order, uneven filling of the orbitals or slight distortion can give a site a gradient or an asymmetry that the structure's symmetry forbids. Where it makes a site's atoms differ, the largest is given. An NQR line leaves out the hyperfine field of that order, which would split it.", "The remaining notes are on the crystal's structure and ground state.", "r²SCAN puts Eu's filled 4f levels too high, which narrows the gap of a compound of divalent Eu or closes it, and its volume can be 5% too small.", "With spin–orbit coupling a gap in r²SCAN is usually too narrow, so it needn't be nearer the real one than the gap without.", "r²SCAN can choose the wrong magnetic order, or give one to a crystal that really has none."], "caution": "The crystal's structure or ground state is in some doubt; see the notes after the results.", "values": {"sites": {"Na1": {"Vzz_1e21_V_per_m2": -0.22, "asymmetry": 0.0, "Vzz_axis": "along ⟨111⟩ (towards a neighbouring Eu)", "isotope": "23Na", "quadrupole_coupling_size_MHz": 0.55, "highest_NQR_line_MHz": 0.275}, "Na2": {"Vzz_1e21_V_per_m2": 0.174, "asymmetry": 0.0, "Vzz_axis": "along ⟨100⟩", "isotope": "23Na", "quadrupole_coupling_size_MHz": 0.438, "highest_NQR_line_MHz": 0.219}, "Eu": {"Vzz_1e21_V_per_m2": 0.0}, "Sn": {"Vzz_1e21_V_per_m2": -9.76, "asymmetry": 0.65}}}, "structure": {"cell": {"a": 11.233}, "sites": [["Na", "8c", 0.1942, 0.1942, 0.1942], ["Na", "12d", 0.25, 0.5, 0], ["Eu", "2a", 0, 0, 0], ["Sn", "24g", 0.0912, 0.0912, 0.7211]], "relaxed_in": "r²SCAN", "starting_structure": "a measured one from the Crystallography Open Database"}, "ground_state": {"method": "r²SCAN", "program": "dft", "energy_above_hull_meV_per_atom": 0, "magnetic_order": "antiferromagnetic"}, "notes_on_the_results": {"notes": ["The remaining notes are on the crystal's structure and ground state.", "The spins lie 9.7 Å or more apart and hardly couple, so they would be paramagnetic at all but the lowest temperatures.", "The ground state's band edges weren't searched for again with spin–orbit coupling, so its gap with that may be too wide.", "At its size, the gap in r²SCAN is typically 20 to 40% too narrow, by our tests, and can be under half the real one."]}, "run_times": {"this_property": ["r²SCAN single point with electric field gradients (46 atoms, 32 k-points, spin-polarised): 60 s on 16 vCPUs (AMD EPYC)."]}}